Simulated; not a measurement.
{"formula": "Ca8AgZn2", "space_group": "C2/m", "property": "relaxed structure and formation energy", "method": {"name": "r²SCAN", "program": "dft", "known_error": "On alloys and other crystals with few anions or none in our tests, it missed measured formation enthalpies by 0.05 eV per atom and volumes by 1.5% on average. Its competing phases and elements may have used any of our builds. Put on one zero, their energies agreed within 0.13 meV per atom in nine of ten, but about one magnetic run in fifty ended in another state."}, "notes": ["A learned potential took the relaxation's first steps, and DFT finished it. No distortion of lower symmetry was looked for, except any that an order of spins or orbitals brings, so the crystal may be unstable against one.", "In our tests the cohesive energies of 22 transition metals missed by 0.4 eV per atom on average, and a compound carries its elements' errors in proportion.", "The states at the Fermi level are averaged over about 0.1 eV.", "A label such as Ca1 counts that element's sites, in the structure's order.", "The formation energy is relative to fcc Ca, fcc Ag and hcp Zn.", "Our list of phases has no other structure of this formula, so none was compared."], "structure": {"cell": {"a": 18.903, "b": 5.292, "c": 7.384, "beta": 106.96}, "sites": [["Ca", "4i", 0.0951, 0, 0.4509], ["Ca", "4i", 0.1682, 0, 0.9687], ["Ca", "4i", 0.2949, 0, 0.682], ["Ca", "4i", 0.4671, 0, 0.2095], ["Ag", "2a", 0, 0, 0], ["Zn", "4i", 0.3154, 0, 0.2877]], "relaxed_in": "r²SCAN", "before_relaxation": {"source": "a calculated one from the Alexandria database", "space_group": "C2/m", "cell": {"a": 18.904, "b": 5.307, "c": 7.397, "beta": 107.18}, "sites": [["Ca", "4i", 0.0951, 0, 0.4525], ["Ca", "4i", 0.1674, 0, 0.9682], ["Ca", "4i", 0.2954, 0, 0.6838], ["Ca", "4i", 0.4685, 0, 0.2115], ["Ag", "2a", 0, 0, 0], ["Zn", "4i", 0.3159, 0, 0.2877]]}}, "values": {"formation_energy_eV_per_atom": -0.124, "energy_above_hull_meV_per_atom": 34, "cohesive_energy_eV_per_atom": 2.17, "band_gap_eV": 0.0, "states_at_fermi_level_per_eV_per_atom": 0.83, "unenhanced_sommerfeld_coefficient_mJ_per_K2_per_mol_of_atoms": 1.95, "density_g_per_cm3": 2.63, "volume_Å3_per_atom": 32.12, "magnetic_order": "antiferromagnetic", "kind_of_order_is_decided_in_this_method": false, "net_moment_μB_per_formula_unit": 0.0, "dimensions_of_bonding": 3, "is_polar": false, "nearest_neighbours_Å": {"Ca–Zn": 3.05, "Ca–Ag": 3.22}, "neighbours": {"Ca1": "1 Ag at 3.29 Å, 2 Zn at 3.42 Å and 9 Ca at 3.66 to 4.05 Å", "Ca2": "3 Zn (1 at 3.08 and 2 at 3.32 Å), 1 Ag at 3.26 Å and 6 Ca at 3.62 to 3.67 Å", "Ca3": "3 Zn (1 at 3.05 and 2 at 3.42 Å) and 8 Ca at 3.62 to 3.80 Å", "Ca4": "1 Zn at 3.09 Å, 2 Ag at 3.22 Å and 8 Ca at 3.65 to 4.10 Å", "Ag": "8 Ca (4 at 3.22, 2 at 3.26 and 2 at 3.29 Å) [cube]", "Zn": "9 Ca at 3.05 to 3.42 Å"}, "lowest_mixture_of_other_formulas": [{"formula": "Ca2Zn", "space_group": "I4/mmm", "share_of_atoms": 0.545, "formation_energy_eV_per_atom": -0.171, "structure_is_by_analogy": true}, {"formula": "Ca3Ag", "space_group": "Pnma", "share_of_atoms": 0.364, "formation_energy_eV_per_atom": -0.178, "structure_is_by_analogy": true}, {"formula": "Ca", "share_of_atoms": 0.091}], "energy_above_that_mixture_meV_per_atom": 34}, "notes_on_the_results": {"notes": ["The hull is built from a list of measured and predicted phases of these elements, in the same method. Most of those were relaxed by a learned potential and then loosely by DFT, which in a few left the potential's cell as it was. Unlike the crystal, the competing phases and elements weren't searched for opposed orders of spins that no one atom holds, which could lower some of them.", "The magnetic order is undecided, since the lowest states are too close to rank with confidence. Each spin is spread over several atoms or lies between them. The spin density's absolute value adds up to 1.81 μB per formula unit, and the moments within atomic spheres, without their signs, to 0.27. The state that counts as parallel spins has a net moment of 0.69 μB per formula unit, though part of that state's own spin density is opposed, so that its absolute value adds up to 0.90. DFT often gives a metal weak moments that the real one lacks, so this one's may not be real."]}, "run_times": {"relaxation_and_ground_state": ["The learned potential PET-MAD, first guess at the structure, which DFT may not use (11 atoms): 11 s on 4 vCPUs (AMD EPYC).", "r²SCAN single point, 2 runs (11 atoms): 18 s (120 k-points, light settings) and 53 s (36 k-points, spin-polarised) on 4 vCPUs (AMD EPYC).", "r²SCAN single point, 11 runs: from 11 s (11 atoms, 120 k-points, spin-polarised, light settings) to 70 s (22 atoms, 60 k-points, spin-polarised, light settings) on 16 vCPUs (AMD EPYC), summing to 6.1 min.", "r²SCAN relaxation (11 atoms, 135 k-points, spin-polarised, 4 steps): 21 s on 16 vCPUs (AMD EPYC).", "r²SCAN single point, 23 runs (spin-polarised): from 29 s (11 atoms, 48 k-points, light settings) to 22 min (22 atoms, 144 k-points) on 4 vCPUs (Intel Xeon), summing to 90 min.", "r²SCAN single point, 2 runs (22 atoms, 400 k-points, spin-polarised): 2.6 to 5.8 min each on 16 vCPUs (Intel Xeon).", "r²SCAN single point with band energies (22 atoms, 144 k-points, bands at 132 k-points, spin-polarised): 7.8 min on 16 vCPUs (Intel Xeon).", "Together these used 12 vCPU-hours."]}}